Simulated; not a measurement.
{"formula": "Ba2ZnSi2O7", "space_group": "C2/c", "property": "surface energy and band edges", "of": {"face": "(0 1 0)", "termination": "2 Ba, with 2 O at 0.97 Å beneath it as cut"}, "method": {"name": "r²SCAN on a slab, with HSE06 for the band edges that are marked so", "program": "dft", "known_error": "In our tests on ten faces, ionisation energies were on average 0.4 eV off in HSE06 and 0.8 in r²SCAN, and up to 1.1 and 1.7 too low (MgO), and seven faces' affinities 0.3 and 0.4 eV off on average, and up to 0.9 and 1.2; the surface energy is untested."}, "notes": ["The band edges are the crystal's own, and leave out the face's states in the gap.", "The cut breaks 18.0 Ba–O (2.69 to 2.81 Å) bonds per nm², for the two new faces together.", "The slab is bare and stoichiometric. A learned potential (PET-OMat) chose its cut and starting positions, from which r²SCAN relaxed it, with its middle held. A reconstruction may have been missed.", "The remaining notes are on the crystal's structure and ground state.", "The gap in r²SCAN is typically 20 to 30% too narrow, by our tests."], "values": {"surface_energy_J_per_m2": 0.84, "ionisation_energy_eV": 3.91, "electron_affinity_eV": -0.86, "ionisation_energy_hse06_eV": 4.74, "electron_affinity_hse06_eV": -1.18, "filled_surface_states_above_valence_top_eV": 0.16, "tensile_surface_stress_averaged_over_directions_N_per_m": 0.1, "outer_atoms_move_out_from_slab_middle_A": {"Ba": -0.36}}, "structure": {"cell": {"a": 8.44, "b": 10.74, "c": 8.448, "beta": 111.07}, "sites": [["Ba", "8f", 0.2263, 0.0424, 0.4738], ["Zn", "4e", 0, 0.7416, 0.25], ["Si", "8f", 0.1141, 0.2816, 0.1371], ["O", "4e", 0, 0.3333, 0.25], ["O", "8f", 0.0286, 0.3525, 0.9555], ["O", "8f", 0.1093, 0.1323, 0.1322], ["O", "8f", 0.199, 0.1573, 0.7649]], "relaxed_in": "r²SCAN", "starting_structure": "a measured one from the Crystallography Open Database", "slab": {"atoms": 72, "thickness_A": 16.1, "surface_cell": {"a": 8.45, "b": 8.44, "gamma": 68.9}}}, "ground_state": {"method": "r²SCAN", "program": "dft", "energy_above_hull_meV_per_atom": 0, "magnetic_order": "none"}, "notes_on_the_results": {"notes": ["The slab's lowest empty level lies 1.2 eV below the crystal's conduction band. It isn't counted as a state of the face, since it is bound by under 0.7 eV, if at all, and so probably spreads into the vacuum."]}, "run_times": {"this_property": ["The learned potential PET-OMat, first guess at the structure, which DFT may not use (24 atoms): 16 s on 4 vCPUs (AMD EPYC).", "The learned potential PET-OMat, screening and relaxations of candidate slabs, 3 runs (at most 128 atoms): from 4.8 min (1 face) to 10 min (13 faces) on 16 vCPUs, summing to 24 min.", "r²SCAN relaxation in a fixed cell (48 atoms, 6 k-points, cell with vacuum, 7 steps): 44 s on 4 vCPUs (AMD EPYC 9R45).", "r²SCAN relaxation in a fixed cell, 7 runs (cell with vacuum): from 20 s (48 atoms, 4 k-points, 4 steps) to 67 s (144 atoms, 4 k-points, 9 steps) on 16 vCPUs, summing to 4.6 min.", "r²SCAN single point, 5 runs: from 10 s (24 atoms, 36 k-points) to 75 s (48 atoms, 9 k-points, cell with vacuum) on 4 vCPUs, summing to 2.6 min.", "r²SCAN single point, 11 runs: from 9 s (48 atoms, 24 k-points) to 98 s (144 atoms, 6 k-points, cell with vacuum) on 16 vCPUs, summing to 5.3 min.", "r²SCAN single point with band energies, 4 runs (cell with vacuum): from 41 s (72 atoms, 9 k-points, bands at 20 k-points) to 4.2 min (144 atoms, 6 k-points, bands at 14 k-points) on 16 vCPUs, summing to 7.9 min.", "r²SCAN single point with band energies, 2 runs (24 atoms, bands at 1 k-point): 7 s (18 k-points) and 8 s (3×3×3 k-mesh) on 4 vCPUs (AMD EPYC).", "HSE06 single point with band energies (24 atoms, 18 k-points, bands at 1 k-point): 19 s on 16 vCPUs (Intel Xeon).", "HSE06 single point, 4 runs (4 k-points, cell with vacuum): from 38 s (48 atoms) to 3.4 min (96 atoms) on 16 vCPUs (Intel Xeon), summing to 6.1 min.", "Together these used 13 vCPU-hours.", "These runs were for 4 cuts of its faces together."]}}